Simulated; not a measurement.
{"series": "A free film of monoclinic (P2₁/c) Hf0.5Zr0.5O2 with (-101) faces, 8 layers of cations thick, at its crystal's own lattice, with n × (H2O taken up) on each face of the cell", "what_changes": "the number n", "about": "These values are gathered from the members' own records, and the series may have further members that aren't given here. A pair of members is compared in the methods that have both. The methods disagree on it if two put it in opposite orders, each by more than any stated margin, and it's otherwise too close to tell if one is within that margin. Signs are counted likewise. A percentage is null where the mean size is within the margin. Agreement between methods doesn't show that they're right.", "quantities": [{"quantity": "the mean surface energy of its two faces, against free H2O at 0 K, in J/m²", "methods_and_checks": ["Single points, in VASP unless another code is named, on r²SCAN+rVV10 structures that the learned potential PET-MAD searched, at 0 K with static nuclei. One-shot HSE06 is HSE06's energy and levels on r²SCAN+rVV10's orbitals, without self-consistency. r²SCAN+rVV10's adsorption energies of water, with no vibrations, against 10 heats measured on oxides' powders: 39% off on average (our mark is 25%), and 10 are too large in size; the changes between them are 59% off (mark 50%), and 26 of 33 go the right way. This missed our marks. r²SCAN+rVV10's adsorption energies of water and ammonia, with no vibrations, against 6 from thermal desorption off single faces of TiO2 and MgO: 24% off on average (our mark is 25%), and 5 are too large in size; the changes between them are 40% off (mark 50%), and 6 of 6 go the right way. This met our marks. r²SCAN+rVV10's surface energies with water, against 7 measured on powders: 62% off on average (our mark is 25%), and 0 are too large in size; the changes between them are 92% off (mark 50%), and 13 of 17 go the right way. This missed our marks. A search with twice the effort, from another seed, found a lower form, by over 0.02 J/m², in 3 of 34 films with an ending or moved ions that keep their phase. The largest gain was 0.09 J/m², or 8% of their mean surface energy. The records give the forms so found, but a film with no such start may have missed as much."], "members": [{"member": "n = 1", "note": "The bare film that its change counts from lies on another cut of the crystal, so that change includes rearranging the film from one cut to the other.", "r²SCAN+rVV10": 0.899, "r²SCAN": 0.697, "PBEsol": 0.66, "LDA": 0.768, "one-shot HSE06": 0.604}, {"member": "n = 2", "r²SCAN+rVV10": 0.229, "r²SCAN": 0.116, "PBEsol": 0.068, "LDA": -0.038, "one-shot HSE06": 0.126}, {"member": "n = 3", "note": "The bare film that its change counts from lies on another cut of the crystal, so that change includes rearranging the film from one cut to the other.", "r²SCAN+rVV10": -0.282, "r²SCAN": -0.33, "PBEsol": -0.373, "LDA": -0.683, "one-shot HSE06": -0.217}, {"member": "n = 4", "note": "Some of its molecules are on no cation, and its levels depend on how those are turned, so they aren't compared.", "r²SCAN+rVV10": -0.629, "r²SCAN": -0.619, "PBEsol": -0.709, "LDA": -1.167, "one-shot HSE06": -0.448}, {"member": "n = 5", "note": "It lies on another cut of the crystal than the one that breaks the fewest bonds, on which it ended higher or left its phase. Its cut leaves part of a rumpled layer on each face, so each of its layers here joins parts of two. Like films may lie on either cut, and a difference between them can be mainly due to that. The bare film that its change counts from lies on another cut of the crystal, so that change includes rearranging the film from one cut to the other. Some of its molecules are on no cation, and its levels depend on how those are turned, so they aren't compared.", "r²SCAN+rVV10": -0.973, "r²SCAN": -0.904, "PBEsol": -1.016, "LDA": -1.655, "one-shot HSE06": -0.66}], "agreement": {"margin": 0.02, "all methods": {"on_each_member's_sign": {"agree": 4, "disagree": 1}, "on_each_pair's_order": {"agree": 10, "disagree": 0}}, "r²SCAN against r²SCAN+rVV10": {"on_each_member's_sign": {"agree": 5, "disagree": 0}, "on_each_pair's_order": {"agree": 10, "disagree": 0}, "mean_difference": -0.0568, "mean_absolute_difference_as_percent_of_the_mean_size": 14.7, "mean_absolute_difference_in_changes_between_members_as_percent_of_their_mean_size": 14.5}, "PBEsol against r²SCAN+rVV10": {"on_each_member's_sign": {"agree": 5, "disagree": 0}, "on_each_pair's_order": {"agree": 10, "disagree": 0}, "mean_difference": -0.123, "mean_absolute_difference_as_percent_of_the_mean_size": 20.4, "mean_absolute_difference_in_changes_between_members_as_percent_of_their_mean_size": 10.3}, "LDA against r²SCAN+rVV10": {"on_each_member's_sign": {"agree": 4, "disagree": 1}, "on_each_pair's_order": {"agree": 10, "disagree": 0}, "mean_difference": -0.404, "mean_absolute_difference_as_percent_of_the_mean_size": 67.0, "mean_absolute_difference_in_changes_between_members_as_percent_of_their_mean_size": 29.8}, "one-shot HSE06 against r²SCAN+rVV10": {"on_each_member's_sign": {"agree": 5, "disagree": 0}, "on_each_pair's_order": {"agree": 10, "disagree": 0}, "mean_difference": 0.0322, "mean_absolute_difference_as_percent_of_the_mean_size": 31.8, "mean_absolute_difference_in_changes_between_members_as_percent_of_their_mean_size": 32.6}}}, {"quantity": "the film's energy over the compound's usual crystal, against free H2O at 0 K, in meV per cation", "methods_and_checks": ["Single points, in VASP unless another code is named, on r²SCAN+rVV10 structures that the learned potential PET-MAD searched, at 0 K with static nuclei. One-shot HSE06 is HSE06's energy and levels on r²SCAN+rVV10's orbitals, without self-consistency. r²SCAN+rVV10's adsorption energies of water, with no vibrations, against 10 heats measured on oxides' powders: 39% off on average (our mark is 25%), and 10 are too large in size; the changes between them are 59% off (mark 50%), and 26 of 33 go the right way. This missed our marks. r²SCAN+rVV10's adsorption energies of water and ammonia, with no vibrations, against 6 from thermal desorption off single faces of TiO2 and MgO: 24% off on average (our mark is 25%), and 5 are too large in size; the changes between them are 40% off (mark 50%), and 6 of 6 go the right way. This met our marks. r²SCAN+rVV10's surface energies with water, against 7 measured on powders: 62% off on average (our mark is 25%), and 0 are too large in size; the changes between them are 92% off (mark 50%), and 13 of 17 go the right way. This missed our marks. A search with twice the effort, from another seed, found a lower form, by over 0.02 J/m², in 3 of 34 films with an ending or moved ions that keep their phase. The largest gain was 0.09 J/m², or 8% of their mean surface energy. The records give the forms so found, but a film with no such start may have missed as much."], "members": [{"member": "n = 1", "note": "The bare film that its change counts from lies on another cut of the crystal, so that change includes rearranging the film from one cut to the other.", "r²SCAN+rVV10": 245.7, "r²SCAN": 190.6, "PBEsol": 180.3, "LDA": 210.0, "one-shot HSE06": 165.1}, {"member": "n = 2", "r²SCAN+rVV10": 62.5, "r²SCAN": 31.6, "PBEsol": 18.7, "LDA": -10.3, "one-shot HSE06": 34.4}, {"member": "n = 3", "note": "The bare film that its change counts from lies on another cut of the crystal, so that change includes rearranging the film from one cut to the other.", "r²SCAN+rVV10": -77.2, "r²SCAN": -90.2, "PBEsol": -102.0, "LDA": -186.6, "one-shot HSE06": -59.4}, {"member": "n = 4", "note": "Some of its molecules are on no cation, and its levels depend on how those are turned, so they aren't compared.", "r²SCAN+rVV10": -171.9, "r²SCAN": -169.3, "PBEsol": -193.8, "LDA": -318.9, "one-shot HSE06": -122.3}, {"member": "n = 5", "note": "It lies on another cut of the crystal than the one that breaks the fewest bonds, on which it ended higher or left its phase. Its cut leaves part of a rumpled layer on each face, so each of its layers here joins parts of two. Like films may lie on either cut, and a difference between them can be mainly due to that. The bare film that its change counts from lies on another cut of the crystal, so that change includes rearranging the film from one cut to the other. Some of its molecules are on no cation, and its levels depend on how those are turned, so they aren't compared.", "r²SCAN+rVV10": -265.9, "r²SCAN": -247.2, "PBEsol": -277.8, "LDA": -452.3, "one-shot HSE06": -180.4}], "agreement": {"margin": 3.0, "all methods": {"on_each_member's_sign": {"agree": 4, "disagree": 1}, "on_each_pair's_order": {"agree": 10, "disagree": 0}}, "r²SCAN against r²SCAN+rVV10": {"on_each_member's_sign": {"agree": 5, "disagree": 0}, "on_each_pair's_order": {"agree": 10, "disagree": 0}, "mean_difference": -15.5, "mean_absolute_difference_as_percent_of_the_mean_size": 14.6, "mean_absolute_difference_in_changes_between_members_as_percent_of_their_mean_size": 14.4}, "PBEsol against r²SCAN+rVV10": {"on_each_member's_sign": {"agree": 5, "disagree": 0}, "on_each_pair's_order": {"agree": 10, "disagree": 0}, "mean_difference": -33.6, "mean_absolute_difference_as_percent_of_the_mean_size": 20.4, "mean_absolute_difference_in_changes_between_members_as_percent_of_their_mean_size": 10.2}, "LDA against r²SCAN+rVV10": {"on_each_member's_sign": {"agree": 4, "disagree": 1}, "on_each_pair's_order": {"agree": 10, "disagree": 0}, "mean_difference": -110.0, "mean_absolute_difference_as_percent_of_the_mean_size": 67.0, "mean_absolute_difference_in_changes_between_members_as_percent_of_their_mean_size": 29.9}, "one-shot HSE06 against r²SCAN+rVV10": {"on_each_member's_sign": {"agree": 5, "disagree": 0}, "on_each_pair's_order": {"agree": 10, "disagree": 0}, "mean_difference": 8.84, "mean_absolute_difference_as_percent_of_the_mean_size": 31.8, "mean_absolute_difference_in_changes_between_members_as_percent_of_their_mean_size": 32.6}}}, {"quantity": "the film's gap, in eV", "methods_and_checks": ["Single points, in VASP unless another code is named, on r²SCAN+rVV10 structures that the learned potential PET-MAD searched, at 0 K with static nuclei. One-shot HSE06 is HSE06's energy and levels on r²SCAN+rVV10's orbitals, without self-consistency. The crystals' ionisation energies in HSE06, one-shot or self-consistent, against 9 from photoemission on oxides and GaN: 7% off on average (our mark is 10%), and 3 are too large in size; the changes between them are 71% off (mark 50%), and 24 of 27 go the right way. This missed our marks. A search with twice the effort, from another seed, found a lower form, by over 0.02 J/m², in 3 of 34 films with an ending or moved ions that keep their phase. The largest gain was 0.09 J/m², or 8% of their mean surface energy. The records give the forms so found, but a film with no such start may have missed as much. With hydrogen on the faces, the levels depend on which of several nearly tied arrangements is lowest. In 33 of our first 94 watered films with several forms, those within 0.1 eV of each other differed by over 0.5 eV in the vacuum's step, and by up to 1.9 eV, or 30% of an ionisation energy. One-shot gaps are wider than self-consistent ones by 10% in TiO2, 32% in CeO2, and within 5% of them in our other compounds that had both."], "members": [{"member": "n = 1", "note": "The bare film that its change counts from lies on another cut of the crystal, so that change includes rearranging the film from one cut to the other.", "r²SCAN+rVV10": 4.34, "one-shot HSE06": 5.55}, {"member": "n = 2", "r²SCAN+rVV10": 4.37, "one-shot HSE06": 5.56}, {"member": "n = 3", "note": "The bare film that its change counts from lies on another cut of the crystal, so that change includes rearranging the film from one cut to the other.", "r²SCAN+rVV10": 4.4, "one-shot HSE06": 5.59}, {"member": "n = 4", "note": "Some of its molecules are on no cation, and its levels depend on how those are turned, so they aren't compared."}, {"member": "n = 5", "note": "It lies on another cut of the crystal than the one that breaks the fewest bonds, on which it ended higher or left its phase. Its cut leaves part of a rumpled layer on each face, so each of its layers here joins parts of two. Like films may lie on either cut, and a difference between them can be mainly due to that. The bare film that its change counts from lies on another cut of the crystal, so that change includes rearranging the film from one cut to the other. Some of its molecules are on no cation, and its levels depend on how those are turned, so they aren't compared."}], "agreement": {"margin": 0.05, "one-shot HSE06 against r²SCAN+rVV10": {"on_each_member's_sign": {"agree": 3, "disagree": 0}, "on_each_pair's_order": {"agree": 0, "disagree": 0, "too_close_to_tell": 3}, "mean_difference": 1.2, "mean_absolute_difference_as_percent_of_the_mean_size": 27.4, "mean_absolute_difference_in_changes_between_members_as_percent_of_their_mean_size": null}}}, {"quantity": "the crystal's ionisation energy through the film's faces, as their mean, in eV", "methods_and_checks": ["Single points, in VASP unless another code is named, on r²SCAN+rVV10 structures that the learned potential PET-MAD searched, at 0 K with static nuclei. One-shot HSE06 is HSE06's energy and levels on r²SCAN+rVV10's orbitals, without self-consistency. The crystals' ionisation energies in HSE06, one-shot or self-consistent, against 9 from photoemission on oxides and GaN: 7% off on average (our mark is 10%), and 3 are too large in size; the changes between them are 71% off (mark 50%), and 24 of 27 go the right way. This missed our marks. A search with twice the effort, from another seed, found a lower form, by over 0.02 J/m², in 3 of 34 films with an ending or moved ions that keep their phase. The largest gain was 0.09 J/m², or 8% of their mean surface energy. The records give the forms so found, but a film with no such start may have missed as much. With hydrogen on the faces, the levels depend on which of several nearly tied arrangements is lowest. In 33 of our first 94 watered films with several forms, those within 0.1 eV of each other differed by over 0.5 eV in the vacuum's step, and by up to 1.9 eV, or 30% of an ionisation energy. One-shot gaps are wider than self-consistent ones by 10% in TiO2, 32% in CeO2, and within 5% of them in our other compounds that had both."], "members": [{"member": "n = 1", "note": "The bare film that its change counts from lies on another cut of the crystal, so that change includes rearranging the film from one cut to the other.", "r²SCAN+rVV10": 6.98, "one-shot HSE06": 7.72}, {"member": "n = 2", "r²SCAN+rVV10": 6.6, "one-shot HSE06": 7.33}, {"member": "n = 3", "note": "The bare film that its change counts from lies on another cut of the crystal, so that change includes rearranging the film from one cut to the other.", "r²SCAN+rVV10": 6.36, "one-shot HSE06": 7.09}, {"member": "n = 4", "note": "Some of its molecules are on no cation, and its levels depend on how those are turned, so they aren't compared."}, {"member": "n = 5", "note": "It lies on another cut of the crystal than the one that breaks the fewest bonds, on which it ended higher or left its phase. Its cut leaves part of a rumpled layer on each face, so each of its layers here joins parts of two. Like films may lie on either cut, and a difference between them can be mainly due to that. The bare film that its change counts from lies on another cut of the crystal, so that change includes rearranging the film from one cut to the other. Some of its molecules are on no cation, and its levels depend on how those are turned, so they aren't compared."}], "agreement": {"margin": 0.05, "one-shot HSE06 against r²SCAN+rVV10": {"on_each_member's_sign": {"agree": 3, "disagree": 0}, "on_each_pair's_order": {"agree": 3, "disagree": 0}, "mean_difference": 0.733, "mean_absolute_difference_as_percent_of_the_mean_size": 11.0, "mean_absolute_difference_in_changes_between_members_as_percent_of_their_mean_size": 1.6}}}, {"quantity": "the energy of the change from the bare film, against free H2O at 0 K, in eV for each (H2O taken up)", "methods_and_checks": ["Single points, in VASP unless another code is named, on r²SCAN+rVV10 structures that the learned potential PET-MAD searched, at 0 K with static nuclei. One-shot HSE06 is HSE06's energy and levels on r²SCAN+rVV10's orbitals, without self-consistency. r²SCAN+rVV10's adsorption energies of water, with no vibrations, against 10 heats measured on oxides' powders: 39% off on average (our mark is 25%), and 10 are too large in size; the changes between them are 59% off (mark 50%), and 26 of 33 go the right way. This missed our marks. r²SCAN+rVV10's adsorption energies of water and ammonia, with no vibrations, against 6 from thermal desorption off single faces of TiO2 and MgO: 24% off on average (our mark is 25%), and 5 are too large in size; the changes between them are 40% off (mark 50%), and 6 of 6 go the right way. This met our marks. r²SCAN+rVV10's surface energies with water, against 7 measured on powders: 62% off on average (our mark is 25%), and 0 are too large in size; the changes between them are 92% off (mark 50%), and 13 of 17 go the right way. This missed our marks. A search with twice the effort, from another seed, found a lower form, by over 0.02 J/m², in 3 of 34 films with an ending or moved ions that keep their phase. The largest gain was 0.09 J/m², or 8% of their mean surface energy. The records give the forms so found, but a film with no such start may have missed as much."], "members": [{"member": "n = 1", "note": "The bare film that its change counts from lies on another cut of the crystal, so that change includes rearranging the film from one cut to the other.", "r²SCAN+rVV10": -1.81, "r²SCAN": -1.816, "PBEsol": -1.625, "LDA": -1.771, "one-shot HSE06": -1.772}, {"member": "n = 2", "r²SCAN+rVV10": -1.637, "r²SCAN": -1.544, "PBEsol": -1.459, "LDA": -1.766, "one-shot HSE06": -1.409}, {"member": "n = 3", "note": "The bare film that its change counts from lies on another cut of the crystal, so that change includes rearranging the film from one cut to the other.", "r²SCAN+rVV10": -1.464, "r²SCAN": -1.354, "PBEsol": -1.295, "LDA": -1.648, "one-shot HSE06": -1.189}, {"member": "n = 4", "note": "Some of its molecules are on no cation, and its levels depend on how those are turned, so they aren't compared.", "r²SCAN+rVV10": -1.288, "r²SCAN": -1.174, "PBEsol": -1.154, "LDA": -1.5, "one-shot HSE06": -1.018}, {"member": "n = 5", "note": "It lies on another cut of the crystal than the one that breaks the fewest bonds, on which it ended higher or left its phase. Its cut leaves part of a rumpled layer on each face, so each of its layers here joins parts of two. Like films may lie on either cut, and a difference between them can be mainly due to that. The bare film that its change counts from lies on another cut of the crystal, so that change includes rearranging the film from one cut to the other. Some of its molecules are on no cation, and its levels depend on how those are turned, so they aren't compared.", "r²SCAN+rVV10": -1.18, "r²SCAN": -1.064, "PBEsol": -1.058, "LDA": -1.414, "one-shot HSE06": -0.907}], "agreement": {"margin": 0.03, "all methods": {"on_each_member's_sign": {"agree": 5, "disagree": 0}, "on_each_pair's_order": {"agree": 9, "disagree": 0, "too_close_to_tell": 1}}, "r²SCAN against r²SCAN+rVV10": {"on_each_member's_sign": {"agree": 5, "disagree": 0}, "on_each_pair's_order": {"agree": 10, "disagree": 0}, "mean_difference": 0.0854, "mean_absolute_difference_as_percent_of_the_mean_size": 5.9, "mean_absolute_difference_in_changes_between_members_as_percent_of_their_mean_size": 16.5}, "PBEsol against r²SCAN+rVV10": {"on_each_member's_sign": {"agree": 5, "disagree": 0}, "on_each_pair's_order": {"agree": 10, "disagree": 0}, "mean_difference": 0.158, "mean_absolute_difference_as_percent_of_the_mean_size": 10.7, "mean_absolute_difference_in_changes_between_members_as_percent_of_their_mean_size": 10.6}, "LDA against r²SCAN+rVV10": {"on_each_member's_sign": {"agree": 5, "disagree": 0}, "on_each_pair's_order": {"agree": 9, "disagree": 0, "too_close_to_tell": 1}, "mean_difference": -0.144, "mean_absolute_difference_as_percent_of_the_mean_size": 10.8, "mean_absolute_difference_in_changes_between_members_as_percent_of_their_mean_size": 39.1}, "one-shot HSE06 against r²SCAN+rVV10": {"on_each_member's_sign": {"agree": 5, "disagree": 0}, "on_each_pair's_order": {"agree": 10, "disagree": 0}, "mean_difference": 0.217, "mean_absolute_difference_as_percent_of_the_mean_size": 14.7, "mean_absolute_difference_in_changes_between_members_as_percent_of_their_mean_size": 32.3}}}, {"quantity": "the mean surface stress, in N/m", "methods_and_checks": ["Single points, in VASP unless another code is named, on r²SCAN+rVV10 structures that the learned potential PET-MAD searched, at 0 K with static nuclei. One-shot HSE06 is HSE06's energy and levels on r²SCAN+rVV10's orbitals, without self-consistency. It hasn't been checked against measurements. A search with twice the effort, from another seed, found a lower form, by over 0.02 J/m², in 3 of 34 films with an ending or moved ions that keep their phase. The largest gain was 0.09 J/m², or 8% of their mean surface energy. The records give the forms so found, but a film with no such start may have missed as much."], "members": [{"member": "n = 1", "note": "The bare film that its change counts from lies on another cut of the crystal, so that change includes rearranging the film from one cut to the other.", "r²SCAN+rVV10": 1.33}, {"member": "n = 2", "r²SCAN+rVV10": 0.89}, {"member": "n = 3", "note": "The bare film that its change counts from lies on another cut of the crystal, so that change includes rearranging the film from one cut to the other.", "r²SCAN+rVV10": 0.44}, {"member": "n = 4", "note": "Some of its molecules are on no cation, and its levels depend on how those are turned, so they aren't compared.", "r²SCAN+rVV10": 0.24}, {"member": "n = 5", "note": "It lies on another cut of the crystal than the one that breaks the fewest bonds, on which it ended higher or left its phase. Its cut leaves part of a rumpled layer on each face, so each of its layers here joins parts of two. Like films may lie on either cut, and a difference between them can be mainly due to that. The bare film that its change counts from lies on another cut of the crystal, so that change includes rearranging the film from one cut to the other. Some of its molecules are on no cation, and its levels depend on how those are turned, so they aren't compared.", "r²SCAN+rVV10": -0.04}]}]}